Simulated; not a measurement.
{"formula": "K2NaSnCl5", "space_group": "Cmc2_1", "property": "relaxed structure and formation energy", "method": {"name": "r²SCAN+rVV10", "program": "dft"}, "notes": ["The values with spin–orbit coupling rest on a further run, with no atom moved. All the others leave it out.", "The hull is built from a list of measured and predicted phases of these elements, in the same method. Most of those were relaxed by a learned potential and then loosely by DFT, which in a few left the potential's cell as it was.", "A label such as K1 counts that element's sites, in the structure's order.", "The formation energy is relative to bcc K, bcc Na, grey Sn and Cl₂ molecules.", "Our list of phases has no other structure of this formula, so none was compared.", "The gap of a halide in r²SCAN+rVV10 is typically 25 to 35% too narrow, by our tests."], "caution": "Some of these results are doubtful; see the notes after them.", "values": {"formation_energy_eV_per_atom": -1.839, "energy_above_hull_meV_per_atom": 75, "cohesive_energy_eV_per_atom": 3.28, "band_gap_eV": 2.71, "gap_is_direct": true, "least_direct_gap_eV": 2.71, "density_g_per_cm3": 2.59, "volume_Å3_per_atom": 28.27, "magnetic_order": "none", "formation_energy_with_spin_orbit_eV_per_atom": -1.836, "band_gap_with_spin_orbit_eV": 2.69, "least_direct_gap_with_spin_orbit_eV": 2.69, "dimensions_of_bonding": 3, "is_polar": true, "nearest_neighbours_Å": {"Sn–Cl": 2.63, "Na–Cl": 2.69, "K–Cl": 3.01}, "neighbours": {"K1": "8 Cl at 3.01 to 3.65 Å", "K2": "8 Cl at 3.13 to 3.48 Å", "Na": "6 Cl at 2.69 to 3.02 Å [NaCl₆ octahedron, uneven bonds, angles 80 to 101°]", "Sn": "5 Cl (4 at 2.63 to 2.73 and 1 at 3.14 Å)", "Cl1": "2 Sn at 2.73 Å, 1 Na at 2.73 Å and 2 K at 3.24 and 3.65 Å", "Cl2": "2 Na at 2.80 Å and 3 K (1 at 3.01 and 2 at 3.13 Å)", "Cl3": "1 Sn at 2.63 Å, 2 Na at 3.02 Å and 3 K (1 at 3.48 and 2 at 3.61 Å)", "Cl4": "1 Na at 2.69 Å, 1 Sn at 3.14 Å and 4 K (2 at 3.24 and 2 at 3.26 Å)", "Cl5": "1 Sn at 2.69 Å and 4 K (2 at 3.18 and 2 at 3.43 Å)"}, "shortest_distances_of_other_pairs_Å": {"K–Na": 3.8}, "lowest_mixture_of_other_formulas": [{"formula": "K2SnCl4", "space_group": "Cc", "share_of_atoms": 0.778, "formation_energy_eV_per_atom": -1.847, "structure_is_by_analogy": true}, {"formula": "NaCl", "space_group": "Fm-3m", "share_of_atoms": 0.222, "formation_energy_eV_per_atom": -2.147, "structure_is_from": "the Materials Project"}], "energy_above_that_mixture_meV_per_atom": 75}, "structure": {"cell": {"a": 4.319, "b": 18.232, "c": 12.926}, "sites": [["K", "4a", 0, 0.1111, 0], ["K", "4a", 0, 0.1461, 0.3725], ["Na", "4a", 0, 0.2222, 0.6466], ["Sn", "4a", 0, 0.4626, 0.2193], ["Cl", "4a", 0, 0.0755, 0.6025], ["Cl", "4a", 0, 0.276, 1.0091], ["Cl", "4a", 0, 0.3284, 0.2933], ["Cl", "4a", 0, 0.3672, 0.6847], ["Cl", "4a", 0, 0.5037, 0.4192]], "relaxed_in": "r²SCAN+rVV10", "before_relaxation": {"source": "a calculated one from the Alexandria database", "space_group": "Cmc2_1", "cell": {"a": 4.426, "b": 17.984, "c": 14.049}, "sites": [["K", "4a", 0, 0.1027, 0], ["K", "4a", 0, 0.15, 0.3587], ["Na", "4a", 0, 0.224, 0.6209], ["Sn", "4a", 0, 0.4581, 0.2067], ["Cl", "4a", 0, 0.067, 0.5889], ["Cl", "4a", 0, 0.2721, 0.9895], ["Cl", "4a", 0, 0.3154, 0.2551], ["Cl", "4a", 0, 0.3744, 0.6698], ["Cl", "4a", 0, 0.4977, 0.3932]]}}, "notes_on_the_results": {"notes": ["DFT reaches this structure both by itself and after a learned potential has taken the relaxation's first steps. No distortion of lower symmetry was looked for, except any that an order of spins or orbitals brings, so the crystal may be unstable against one.", "The crystal's relaxation moved far from the starting structure.", "Through its 6 Cl, Na shares edges with 2 Na and 2 Sn, and a corner with 1 Sn. Through its 5 Cl, Sn shares edges with 2 Na, and corners with 1 Na and 2 Sn (Sn–Cl–Sn 105°). That count leaves out K.", "No moments survive from a start with parallel spins.", "The band gap is direct, at the zone-boundary point k = (0.5, 0.5, 0). Here k is in the reciprocal axes of the conventional cell."], "on_the_method": {"known_error": "On compounds with a large volume per atom in our tests, it missed measured formation enthalpies by 0.06 eV per atom and volumes by 1.7% on average. Its competing phases and elements may have used any of our builds. Put on one zero, their energies agreed within 0.13 meV per atom in nine of ten, but about one magnetic run in fifty ended in another state."}}, "run_times": {"relaxation_and_ground_state": ["The learned potential PET-MAD, first guess at the structure, which DFT may not use (18 atoms): 19 s on 4 vCPUs (AMD EPYC).", "r²SCAN+rVV10 single point, 3 runs (18 atoms, 20 k-points): from 32 s to 43 s (both of those: spin-polarised) on 4 vCPUs (Intel Xeon), summing to 1.8 min.", "r²SCAN+rVV10 single point (18 atoms, 80 k-points): 14 s on 16 vCPUs (Intel Xeon).", "r²SCAN+rVV10 relaxation, 3 runs (18 atoms): from 8 s (20 k-points, 2 steps) to 27 s (20 k-points, 8 steps) on 16 vCPUs (Intel Xeon), summing to 52 s.", "r²SCAN+rVV10 single point with band energies, 3 runs (18 atoms, 20 k-points): from 21 s (bands at 34 k-points) to 30 s (bands at 25 k-points) on 16 vCPUs (Intel Xeon), summing to 75 s.", "r²SCAN+rVV10+SOC single point with band energies (18 atoms, 20 k-points, bands at 9 k-points): 23 s on 16 vCPUs (Intel Xeon).", "Together these used 52 vCPU-minutes."]}}